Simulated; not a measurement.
{"formula": "CaHf4S8", "space_group": "R-3m", "property": "surface energy and work function", "of": {"face": "(0 1 -1 2)", "terminations": ["2 S, with 2 Hf at 0.11 Å beneath it as cut", "2 S, with CaHf2 at 0.08 Å beneath it as cut"]}, "method": {"name": "r²SCAN on a slab", "program": "dft", "known_error": "In our r²SCAN tests, work functions were 0.2 eV too low on average and up to 0.7 (37 faces of 16 crystals), and five elements' mean surface energies within 21% of measurement; compounds' are untested."}, "notes": ["The surface stress is rough: in our test on one face of a metal, it went from 0.8 to 1.9 N/m with the mesh and the thickness.", "The cut breaks 7.1 Hf–S (2.54 to 2.57 Å) and 1.8 Ca–S (2.79 Å) bonds per nm², for the two new faces together.", "The slab's two sides differ, so its energy and stress are their means, and any pair of numbers is in the order of the terminations.", "The slab is bare and stoichiometric. A learned potential (PET-OMat) chose its cut and starting positions, from which r²SCAN relaxed it, with its middle held. A reconstruction may have been missed, and no other thickness was tried.", "The values leave out spin–orbit coupling."], "values": {"mean_surface_energy_J_per_m2": 0.58, "work_function_eV": [4.6, 3.68], "mean_tensile_surface_stress_averaged_over_directions_N_per_m": 0.6, "outer_atoms_move_out_from_slab_middle_A": [{"S": {"least": 0.04, "greatest": 0.65}}, {"S": 0.41}]}, "structure": {"cell": {"a": 7.223, "c": 19.947}, "sites": [["Ca", "3a", 0, 0, 0], ["Hf", "3b", 0, 0, 0.5], ["Hf", "9d", 0.5, 0, 0.5], ["S", "6c", 0, 0, 0.2396], ["S", "18h", 0.1651, 0.8349, 0.5749]], "relaxed_in": "r²SCAN", "starting_structure": "a calculated one from the Alexandria database", "slab": {"atoms": 26, "thickness_A": 10.6, "surface_cell": {"a": 7.22, "b": 7.85, "gamma": 90.0}}}, "ground_state": {"method": "r²SCAN", "program": "dft", "energy_above_hull_meV_per_atom": 0, "magnetic_order": "none"}, "run_times": {"this_property": ["The learned potential PET-OMat, first guess at the structure, which DFT may not use (13 atoms): 7 s on 4 vCPUs (Intel Xeon).", "The learned potential PET-OMat, screening and relaxations of candidate slabs, 3 runs (at most 112 atoms): from 55 s (1 face) to 5.1 min (13 faces) on 16 vCPUs (Intel Xeon), summing to 7.0 min.", "r²SCAN relaxation in a fixed cell, 4 runs (cell with vacuum): from 27 s (26 atoms, 25 k-points, 6 steps) to 96 s (52 atoms, 15 k-points, 5 steps) on 16 vCPUs, summing to 3.2 min.", "r²SCAN single point, 8 runs: from 24 s (13 atoms, 640 k-points) to 2.1 min (52 atoms, 40 k-points, cell with vacuum) on 16 vCPUs, summing to 9.2 min.", "Together these used 5.2 vCPU-hours.", "These runs were for 4 cuts of its faces together."]}}